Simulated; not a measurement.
{"formula": "Bi3VO7", "space_group": "P-1", "property": "elastic stiffness", "method": {"name": "r²SCAN, from the stresses under strains of about 1% with the atoms relaxed, at 0 K", "program": "dft", "known_error": "In our tests of r²SCAN on semiconductors and insulators without moments, the bulk modulus was typically 6% from the measured one (167 crystals), and the shear modulus 4%, mostly too high (57)."}, "notes": ["The constants are the independent ones, in Voigt's notation, with x along a and y in the plane of a and b.", "The first three moduli are a polycrystal's, as Hill's means of Reuss's and Voigt's bounds, and they give the sound speeds and the Debye temperature. The hydrostatic bulk modulus is a single crystal's, in the limit of zero pressure. The minimum conductivity is Cahill's estimate of what vibrations alone would carry in the same solid fully disordered, at high temperature, and isn't the crystal's.", "An elastically stable crystal can still have unstable vibrations.", "The values leave out spin–orbit coupling.", "The remaining notes are on the crystal's structure and ground state.", "Another structure of this formula is level with the crystal within the error of learned potentials' estimate, and it wasn't calculated. The estimate rests on a structure that a learned potential relaxed, and DFT didn't.", "With spin–orbit coupling a gap in r²SCAN is usually too narrow, so it needn't be nearer the real one than the gap without."], "caution": "The crystal's structure or ground state is in some doubt; see the notes after the results.", "values": {"bulk_modulus_GPa": 36.0, "shear_modulus_GPa": 26.7, "young_modulus_GPa": 64.3, "poisson_ratio": 0.2, "elastically_stable": true, "elastic_constants_GPa": {"C11": 56.8, "C12": 13.2, "C13": 27.9, "C22": 64.6, "C23": 27.7, "C33": 107, "C44": 34.0, "C55": 23.8, "C66": 31.0, "C14": 10.3, "C15": -10.3, "C16": -5.4, "C24": 8.4, "C25": -0.9, "C26": -3.1, "C34": 4.9, "C35": -5.6, "C36": -2.9, "C45": -0.7, "C46": 5.1, "C56": 4.4}, "density_g_per_cm3": 7.63, "hydrostatic_bulk_modulus_GPa": 31.3, "bulk_modulus_bounds_GPa": [31.3, 40.7], "shear_modulus_bounds_GPa": [25.0, 28.4], "universal_anisotropy_index": 0.97, "bulk_over_shear_modulus": 1.35, "young_moduli_along_x_y_z_GPa": [43.0, 55.2, 86.1], "linear_compressibilities_along_x_y_z_per_TPa": [16.8, 12.4, 2.66], "longitudinal_sound_speed_km_per_s": 3.06, "transverse_sound_speed_km_per_s": 1.87, "mean_sound_speed_km_per_s": 2.07, "debye_temperature_K": 246, "minimum_lattice_thermal_conductivity_W_per_m_K": 0.61}, "structure": {"cell": {"a": 5.735, "b": 8.55, "c": 14.206, "alpha": 81.47, "beta": 86.57, "gamma": 88.27}, "sites": [["Bi", "2i", 0.1842, 0.0118, 0.3929], ["Bi", "2i", 0.1896, 0.2445, 0.1292], ["Bi", "2i", 0.248, 0.6114, 0.3097], ["Bi", "2i", 0.257, 0.8641, 0.0445], ["Bi", "2i", 0.2928, 0.7343, 0.6562], ["Bi", "2i", 0.3324, 0.0754, 0.7865], ["V", "2i", 0.2414, 0.4605, 0.8669], ["V", "2i", 0.2605, 0.3115, 0.5488], ["O", "2i", 0.0199, 0.0531, 0.0838], ["O", "2i", -0.0064, 0.8292, 0.7334], ["O", "2i", 0.0136, 0.2346, 0.617], ["O", "2i", 0.0311, 0.4176, 0.7942], ["O", "2i", 0.1389, 0.6215, 0.9189], ["O", "2i", 0.1736, 0.9266, 0.5559], ["O", "2i", 0.2414, 0.5051, 0.5368], ["O", "2i", 0.302, 0.2478, 0.4371], ["O", "2i", 0.3038, 0.2974, 0.9461], ["O", "2i", 0.3223, 0.8178, 0.2139], ["O", "2i", 0.5134, 0.4859, 0.2046], ["O", "2i", 0.5098, 0.117, 0.2714], ["O", "2i", 0.5114, 0.7535, 0.3804], ["O", "2i", 0.4876, 0.9645, 0.915]], "relaxed_in": "r²SCAN", "starting_structure": "a calculated one from the Open Quantum Materials Database"}, "ground_state": {"method": "r²SCAN", "program": "dft", "energy_above_hull_meV_per_atom": 0, "magnetic_order": "none"}, "notes_on_the_results": {"notes": ["The remaining notes are on the crystal's structure and ground state.", "The ground state's band edges weren't searched for again with spin–orbit coupling, so its gap with that may be too wide.", "Without spin–orbit coupling, a wide gap in r²SCAN of an oxide of Bi is typically within about 10% of the measured edge of absorption."]}, "run_times": {"this_property": ["r²SCAN relaxation in a fixed cell for the elastic constants, 9 runs (44 atoms, 30 k-points): from 65 s (9 steps) to 1.9 min (10 steps) on 16 vCPUs, summing to 14 min.", "r²SCAN relaxation in a fixed cell for the elastic constants, 4 runs (44 atoms, 30 k-points): from 5 s (4 steps) to 8 s (9 steps) on one H100 GPU, summing to 27 s.", "Together these used 3.8 vCPU-hours and 27 s of an H100."]}}